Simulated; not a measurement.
{"formula": "C12H8Cl2MnN4", "space_group": "P2_1/c", "property": "band gap", "method": {"name": "HSE06, without phonons or spin–orbit coupling", "program": "dft", "known_error": "We have no test on such magnets, and in our tests on 44 magnetic insulators of 3d metals HSE06 missed the measured gap by 0.7 eV on average."}, "notes": ["Whether the gap is direct is judged in the zone of the magnetic cell, which is twice as large as the crystal's primitive cell and folds its bands.", "Excitations within a partly filled d shell can absorb light far below this gap.", "The remaining notes are on the crystal's structure and ground state.", "r²SCAN+rVV10 can choose the wrong magnetic order, or give one to a crystal that really has none."], "values": {"band_gap_eV": 3.21, "gap_type": "direct", "least_direct_gap_eV": 3.21}, "structure": {"cell": {"a": 3.616, "b": 15.152, "c": 11.341, "beta": 90.49}, "sites": [["Mn", "2a", 0, 0, 0], ["C", "4e", 0.0384, 0.2188, 0.3383], ["C", "4e", 0.0912, 0.7423, 0.2722], ["C", "4e", 0.11, 0.6777, 0.3584], ["C", "4e", 0.115, 0.07, 0.2662], ["C", "4e", 0.139, 0.131, 0.3586], ["C", "4e", 0.2701, 0.1064, 0.4727], ["N", "4e", -0.0047, 0.0937, 0.1591], ["N", "4e", 0.3786, 0.0906, 0.5666], ["H", "4e", 0.0667, 0.2322, 0.9071], ["H", "4e", 0.1769, 0.6907, 0.7913], ["H", "4e", 0.2185, 0.6923, 0.4455], ["H", "4e", 0.1971, 0.0018, 0.2788], ["Cl", "4e", 0.495, 0.0886, 0.902]], "relaxed_in": "r²SCAN+rVV10", "starting_structure": "a measured one from the Crystallography Open Database"}, "ground_state": {"method": "r²SCAN+rVV10", "program": "dft", "energy_above_hull_meV_per_atom": 274, "band_gap_eV": 1.84, "magnetic_order": "antiferromagnetic"}, "notes_on_the_results": {"notes": ["The remaining notes are on the crystal's structure and ground state.", "Its volume ends 6% smaller than in the measured structure from which it began. The calculation leaves out thermal and zero-point expansion."]}, "run_times": {"this_property": ["HSE06 single point with band energies (108 atoms, 4 k-points, bands at 7 k-points, spin-polarised): 5.0 min on 32 vCPUs (AMD EPYC)."]}}